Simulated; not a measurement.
{"formula": "Na2CeCrF8", "space_group": "P-1", "property": "refractive index and optical absorption", "method": {"name": "r²SCAN+U by independent particles, moved to HSE06's gap, without excitons, local fields, phonons or spin–orbit coupling", "program": "dft", "known_error": "We have no test on magnets, and in our tests on 54 other crystals with direct gaps over 1.2 eV, it missed the refractive index measured below the gap by 3% on average."}, "notes": ["Spin–orbit coupling, which is left out, splits a partly filled f shell, and may change the gap and this spectrum markedly.", "The onsets share the error of HSE06's gap. In our tests on 44 magnetic insulators of 3d metals, HSE06 missed the measured gap, mostly an edge of absorption, by 0.7 eV on average, and was usually too wide.", "The remaining notes are on the crystal's structure and ground state.", "In our tests on five chlorides and bromides, the gap in r²SCAN with a U was up to 1.5 eV too narrow. We have tested no fluoride, whose gap may be several eV too narrow.", "r²SCAN+U can choose the wrong magnetic order, or give one to a crystal that really has none."], "caution": "Some of these results are doubtful; see the notes after them.", "structure": {"cell": {"a": 4.501, "b": 6.142, "c": 6.911, "alpha": 75.64, "beta": 64.14, "gamma": 76.68}, "sites": [["Na", "2i", 0.3793, 0.4476, 0.2995], ["Ce", "1a", 0, 0, 0], ["Cr", "1b", 0, 0, 0.5], ["F", "2i", 0.2267, 0.126, 0.6131], ["F", "2i", 0.3327, 0.0369, 0.2017], ["F", "2i", 0.1855, 0.692, 0.5629], ["F", "2i", 0.2101, 0.6383, 0.0229]], "relaxed_in": "r²SCAN+U (U = 1 eV on Ce and 1 eV on Cr)", "starting_structure": "a calculated one from the Alexandria database"}, "values": {"refractive_index_at_long_wavelengths": 1.48, "electronic_permittivity": 2.19, "refractive_index_at_589_nm": 1.49, "refractive_index_at_589_nm_by_polarisation": {"at 23° from a": 1.46, "at 9° from c": 1.49, "at 29° from b": 1.52}, "birefringence_at_long_wavelengths": 0.062, "birefringence_at_589_nm": 0.064, "abbe_number": 67, "onset_of_direct_absorption_at_1_per_μm_eV": 3.56, "onset_above_band_gap_eV": 0.03, "onset_of_direct_absorption_at_10_per_μm_eV": 8.42, "direct_absorption_at_589_nm_per_μm": 0, "efficiency_of_an_ideal_solar_cell_0.5_μm_thick_by_direct_absorption_percent": 0.5}, "ground_state": {"method": "r²SCAN+U", "program": "dft", "energy_above_hull_meV_per_atom": 110, "magnetic_order": "ferromagnetic", "kind_of_order_is_decided_in_this_method": false}, "notes_on_the_results": {"notes": ["Every transition is moved up by 1.94 eV, which makes the least direct gap 3.53 eV, as in HSE06. That is also its band gap.", "The transition across r²SCAN+U's least direct gap, at Γ, is weak: its Kane energy 2|p|²/m is 0.01 eV, as a mean over polarisations. No transition at that point up to 3.0 eV higher has a mean Kane energy of 1 eV.", "Some polarisation reaches 1 per μm at 3.53 eV, and each has done so by 6.70 eV. But they don't all reach it at once until 7.97 eV.", "Up to 11 eV, the mean ε₂, smoothed by 0.1 eV, has peaks of 0.17 at 6.1 eV, 1.8 at 9.3 eV and 2.1 at 10.6 eV.", "The shift exceeds the gap that it corrects, so the strength of the absorption near the edge is uncertain. Where that absorption is strong, the index is uncertain too, even at long wavelengths. In a magnet one shift for all transitions is crude, and those within an ion's own shell, which colour many such crystals, are missing. r²SCAN+U misplaces the f levels of Ce, so the transitions from or to them are unreliable.", "The remaining notes are on the crystal's structure and ground state.", "The crystal's relaxation moved far from the starting structure.", "The magnetic order is undecided, since the lowest states are too close to rank with confidence.", "The gap depends on the order: in r²SCAN+U and on the same k-points, another state, with opposed spins and no net moment, has a gap that is 0.06 eV wider."]}, "run_times": {"this_property": ["HSE06 single point with band energies (12 atoms, 45 k-points, bands at 7 k-points, spin-polarised): 8.2 min on 16 vCPUs (AMD EPYC).", "r²SCAN+U single point with independent-particle optics, 2 runs (12 atoms, 280 k-points, spin-polarised): 90 s (1 k-point for the optics, 35 empty bands) and 9.7 min (54 empty bands, k·p interpolation between the k-points) on 16 vCPUs (AMD EPYC).", "Together these used 5.2 vCPU-hours."]}}